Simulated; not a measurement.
{"formula": "ScPt7Si2", "space_group": "I4/mmm", "property": "electric field gradients and quadrupole couplings", "method": {"name": "r²SCAN", "program": "dft", "known_error": "These runs use's own PAW data, which differ from the ground state's."}, "notes": ["The gradients are for atoms at rest. Vzz is the tensor's principal value of largest size. A coupling is the size of eQVzz/h, for the isotope's tabulated quadrupole moment Q (Stone, IAEA, INDC(NDS)-0833, 2021). A site's number counts its element's sites in the structure's order.", "Spin–orbit coupling is left out, which can move the gradients at and beside Pt. In our tests it moved some heavy elements' by next to nothing, and Bi's in Bi₂Se₃ by over half."], "caution": "Some of these results are doubtful; see the notes after them.", "values": {"sites": {"Sc": {"Vzz_1e21_V_per_m2": -0.22, "asymmetry": 0.0, "isotope": "45Sc", "quadrupole_coupling_size_MHz": 1.14, "highest_NQR_line_MHz": 0.245}, "Pt1": {"Vzz_1e21_V_per_m2": -13.6, "asymmetry": 0.0, "Vzz_axis": "along c"}, "Pt2": {"Vzz_1e21_V_per_m2": 1.96, "asymmetry": 0.0, "Vzz_axis": "along c"}, "Pt3": {"Vzz_1e21_V_per_m2": -7.03, "asymmetry": 0.03, "Vzz_axis": "at right angles to c"}, "Si": {"Vzz_1e21_V_per_m2": 0.38, "asymmetry": 0.0}}}, "structure": {"cell": {"a": 3.973, "c": 19.752}, "sites": [["Sc", "2a", 0, 0, 0], ["Pt", "2b", 0, 0, 0.5], ["Pt", "4d", 0, 0.5, 0.25], ["Pt", "8g", 0, 0.5, 0.1037], ["Si", "4e", 0, 0, 0.3253]], "relaxed_in": "r²SCAN", "starting_structure": "a calculated one from the Alexandria database"}, "ground_state": {"method": "r²SCAN", "program": "dft", "energy_above_hull_meV_per_atom": 2, "magnetic_order": "none"}, "notes_on_the_results": {"notes": ["By Löwdin's projections in the DFT code, Pt1's d orbitals hold 9.06 electrons, and dxy + dx²−y² − (dxz + dyz)/2 − dz² is +0.04, with z along the axis of Vzz; Pt2's d orbitals hold 9.01 electrons, and dxy + dx²−y² − (dxz + dyz)/2 − dz² is −0.01, with z along the axis of Vzz; Pt3's d orbitals hold 9.01 electrons, and dxy + dx²−y² − (dxz + dyz)/2 − dz² is +0.12, with z along the axis of Vzz. These counts move charge from anions to cations, so they compare only between sites with like neighbours, and to about 0.03 electron. A positive imbalance makes Vzz more positive, but uneven p orbitals, which aren't counted, often outweigh it.", "The gradient at Pt1, Pt2 and Pt3 is what is left of large parts that cancel.", "At Sc and Si, a coarser mesh of k-points may change the gradient by up to a quarter, or by 0.04 × 10²¹ V/m² where it is small.", "We haven't compared a gradient at Pt1, Pt2 and Pt3 with measurement, so the known error doesn't cover it."]}, "run_times": {"this_property": ["r²SCAN single point with electric field gradients (10 atoms, 2,700 k-points): 2.5 min on 4 vCPUs (Intel Xeon).", "r²SCAN single point with electric field gradients on a coarser k-mesh as a check (10 atoms, 1,600 k-points): 70 s on 4 vCPUs (Intel Xeon).", "r²SCAN single point (10 atoms, 675 k-points): 25 s on 4 vCPUs (AMD EPYC).", "Together these used 16 vCPU-minutes."]}}